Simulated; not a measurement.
{"formula": "BaY2CoO5", "space_group": "Pnma", "property": "surface energy and band edges", "of": {"face": "(0 0 1)", "termination": "Co, with 2 O at 0.18 Å beneath it as cut"}, "method": {"name": "r²SCAN+U (U = 2.3 eV on Co) on a slab", "program": "dft"}, "notes": ["The cut breaks 17.1 Ba–O (2.90 to 3.28 Å), 8.5 Y–O (2.33 to 2.37 Å) and 5.7 Co–O (2.03 Å) bonds per nm², for the two new faces together.", "In the slab, the orbitals that have a U started from the crystal's own filling. The free atoms were slightly shaken. The outer ions' other fillings weren't searched, and one may lie lower.", "The slab is bare and stoichiometric. A learned potential (PET-OMat) chose its cut and starting positions, from which r²SCAN+U relaxed it.", "The remaining notes are on the crystal's structure and ground state.", "In our tests on oxides, the gap in r²SCAN with a U missed measured ones by 0.5 eV on average, and was about as often too wide as too narrow.", "r²SCAN+U can choose the wrong magnetic order, or give one to a crystal that really has none."], "caution": "Some of these results are doubtful; see the notes after them.", "values": {"surface_energy_J_per_m2": null, "ionisation_energy_eV": null, "electron_affinity_eV": null}, "structure": {"cell": {"a": 12.286, "b": 5.719, "c": 7.079}, "sites": [["Ba", "4c", 0.0991, 0.25, 0.0786], ["Y", "4c", 0.2083, 0.25, 0.6205], ["Y", "4c", 0.4256, 0.25, 0.9005], ["Co", "4c", 0.3473, 0.25, 0.3069], ["O", "4c", 0.3981, 0.25, 0.5752], ["O", "8d", 0.0653, 0.5039, 0.6672], ["O", "8d", 0.2249, 0.0017, 0.3605]], "relaxed_in": "r²SCAN+U (U = 2.3 eV on Co)", "starting_structure": "a measured one from the Crystallography Open Database", "slab": {"atoms": 72, "thickness_A": 14.2, "surface_cell": {"a": 5.72, "b": 12.29, "gamma": 90.0}}}, "ground_state": {"method": "r²SCAN+U", "program": "dft", "energy_above_hull_meV_per_atom": 0, "magnetic_order": "antiferromagnetic"}, "notes_on_the_results": {"notes": ["The slab, or the cell that it's set against, may not have kept the crystal's state of spins and orbitals. So its figures are unreliable, and none is given as a value."], "on_the_method": {"known_error": "None applies, since it gives no value."}}, "run_times": {"this_property": ["The learned potential PET-OMat, first guess at the structure, which DFT may not use (36 atoms): 9 s on 4 vCPUs (Intel Xeon).", "The learned potential PET-OMat, screening and relaxations of candidate slabs, 4 runs: from 79 s (at most 96 atoms, 1 face) to 6.7 min (at most 200 atoms, 8 faces) on 16 vCPUs (AMD EPYC), summing to 14 min.", "r²SCAN+U relaxation in a fixed cell, 8 runs (spin-polarised): from 1.9 min (36 atoms, 32 k-points, 5 steps) to 18 min (108 atoms, 4 k-points, cell with vacuum, 10 steps) on 16 vCPUs (AMD EPYC), summing to 45 min.", "r²SCAN+U single point, 9 runs (spin-polarised): from 21 s (36 atoms, 24 k-points) to 3.6 min (108 atoms, 6 k-points, cell with vacuum) on 16 vCPUs (AMD EPYC), summing to 12 min.", "r²SCAN+U single point with band energies, 2 runs (spin-polarised): 19 s (36 atoms, 18 k-points, bands at 1 k-point) and 4.0 min (72 atoms, 12 k-points, bands at 29 k-points, cell with vacuum) on 16 vCPUs (AMD EPYC).", "HSE06 single point with band energies (36 atoms, 18 k-points, bands at 3 k-points, spin-polarised): 67 s on 32 vCPUs (AMD EPYC).", "HSE06 single point (36 atoms, 6 k-points, spin-polarised, cell with vacuum): 35 min on 16 vCPUs (AMD EPYC).", "Together these used 30 vCPU-hours.", "These runs were for 4 cuts of its faces together."]}}